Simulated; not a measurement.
{"formula": "ScMoMn4", "space_group": "F-43m", "property": "optical response and colour of a metal", "method": {"name": "r²SCAN", "program": "dft", "known_error": "In our tests on 21 metals, its reflectance near 633 nm missed the measured one by 4 percentage points in the median, but by 19 to 28 in copper, TiN and AuAl₂, and in an earlier test by 38 in VN."}, "notes": ["The spectrum is that of independent particles, without local fields or spin–orbit coupling. The free electrons' damping isn't calculated, but taken as 0.1 eV. The transitions between bands are smeared by 0.1 eV, and their lifetimes, which would smooth peaks and dips, are left out.", "A reflectance is a flat surface's at normal incidence, and the colour is that of its mirror reflection in daylight. They and ε are means over polarisations. The film is free-standing and has that mean ε, and the sunlight is AM1.5G. The sphere is far smaller than the wavelength, and a value for a range is a mean over photon energy.", "These are the figures of the magnetic order that is given, and can change much with that order. The plasma energy and colour can be far off if the moments are false. Its magnetic order, with its orbitals, has less symmetry than the structure, and so adds to any difference between polarisations. Domains, or warmth, would average that part out.", "The lowest plasmon is taken as the first energy at which ε₁ rises through zero with an ε₂ under 2, or under 5 if that zero is sharp. The strongest peak of energy loss can lie far higher. Over 8 eV ε₁ often grazes zero, so the plasmon can be many eV wide, and another zero could have counted. Its energy hasn't been tested against measurement.", "The remaining notes are on the crystal's structure and ground state.", "r²SCAN can give a metal moments that are too large, or that the real one lacks, and can choose the wrong order.", "r²SCAN's large moments on Mn made several metals' volumes over 5% too large in our tests."], "caution": "The crystal's structure or ground state is in some doubt; see the notes after the results.", "structure": {"cell": {"a": 7.124}, "sites": [["Sc", "4a", 0, 0, 0], ["Mo", "4c", 0.25, 0.25, 0.25], ["Mn", "16e", 0.6248, 0.6248, 0.6248]], "relaxed_in": "r²SCAN", "starting_structure": "a calculated one from the Alexandria database"}, "values": {"unscreened_plasma_energy_of_free_electrons_eV": 1.74, "lowest_plasmon_eV": 15.76, "interband_onset_eV": null, "reflectance_percent": {"450 nm": 54, "550 nm": 55, "633 nm": 55, "650 nm": 55}, "permittivity_at_633_nm": {"ε1": 5.4, "ε2": 26}, "interband_ε2": {"0.5 eV": 60, "0.75 eV": 44, "1 eV": 39, "1.25 eV": 34, "1.5 eV": 31, "2 eV": 26, "3 eV": 18, "5 eV": 9.2}, "colour_CIELAB": {"L*": 79, "a*": 0, "b*": 1, "C*": 1}, "sunlight_absorbed_by_an_opaque_piece_percent": 43, "daylight_through_a_10_nm_film_percent": 18, "width_of_hyperbolic_range_eV": null, "absorption_of_a_small_sphere_in_water_um2_per_um3": {"400 to 700 nm": 12, "700 to 1350 nm": 4.1}, "mean_interband_ε2_from_800_to_2500_nm": 39}, "ground_state": {"method": "r²SCAN", "program": "dft", "energy_above_hull_meV_per_atom": 118, "magnetic_order": "antiferromagnetic"}, "notes_on_the_results": {"notes": ["The free electrons' plasma energy is 1.74 eV (1.8 along a, 1.7 along b and 1.7 along c). The mean ε₁ first rises through zero at 0.42 eV, but with an ε₂ of 80 that is too damped to count as a plasmon. The lowest zero that is sharp, or has little loss, is the plasmon at 15.76 eV.", "The mean ε₂ of the transitions between bands is already over 1 at 0.3 eV, the lowest energy that is looked at, so no onset is given. A clear window, in which it stays under 1 just above the plasmon, is looked for only where the plasmon lies under 5 eV.", "At 633 nm, depending on the polarisation, the reflectance runs from 53 to 58%, a contrast of 5 points.", "The absorption of a small sphere of it in water has no strong, clear peak between 0.5 and 5 eV, but rises to 57 μm² per μm³ by 5 eV. The sphere's plasmon needs ε₁ near −3.5 and a small ε₂.", "From 2.04 eV to 2.78 eV, ε₁ is negative for one polarisation and positive for another, and that is the widest of several such stretches. But to count as hyperbolic it has to be larger in size than ε₂ in both, and no such range is 0.05 eV wide. Within that stretch it comes nearest at 2.16 eV, where ε is −2.7 + 23i along c and 7.1 + 27i along a.", "The order of its spins splits polarisations that the structure makes alike, so its contrast between polarisations and any hyperbolic range may owe something to that order, and aren't given as values.", "The remaining notes are on the crystal's structure and ground state.", "In its magnetic order, a distortion strains the crystal by up to 1.4% and shifts atoms by up to 0.04 Å, which is averaged out in the structure that is given."]}, "run_times": {"this_property": ["r²SCAN single point with independent-particle optics (12 atoms, 500 k-points, 202 bands, k·p interpolation between the k-points, spin-polarised): 3.4 min on 16 vCPUs (AMD EPYC)."]}}